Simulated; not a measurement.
{"formula": "C3H2O4", "space_group": "P4_12_12", "property": "Bader charges", "method": {"name": "r²SCAN+rVV10, with Bader's analysis of the density", "program": "our DFT code", "known_error": "In our tests on over 100 crystals, our DFT code's and VASP's mean charges of an element differed by 0.01 e in the median, and by about 0.3 e at most, in perchlorates, where our DFT code's match a calculation with all the electrons."}, "notes": ["Sites are numbered by element in the order of the structure's list, and are given only where an element's atoms differ by 0.05 e or more.", "A Bader charge is not an oxidation state: in a salt it's usually smaller, and in an alloy it also counts how the atoms share the space.", "Our own script averages the atoms' charges, and gives any maximum of the density on a bond between two like atoms of a non-metal or metalloid to those atoms.", "The remaining notes are on the crystal's structure and ground state.", "In a crystal of molecules, the gap in r²SCAN+rVV10 was typically 35 to 45% narrower than by G₀W₀ in our tests."], "values": {"mean_charges_e": {"C": 1.47, "H": 0.14, "O": -1.17}, "charges_of_unlike_sites_e": {"C1": 0.93, "C2": 1.74, "O1": -1.13, "O2": -1.22}, "mean_basin_volumes_Å3": {"C": 5.1, "H": 5.9, "O": 16.5}}, "structure": {"cell": {"a": 6.02, "c": 10.468}, "sites": [["C", "4a", 0.1177, 0.1177, 0], ["C", "8b", 0.0816, 0.1817, 0.5602], ["H", "8b", 0.0987, 0.278, 0.0467], ["O", "8b", 0.0554, 0.9082, 0.4083], ["O", "8b", 0.1409, 0.3433, 0.6177]], "relaxed_in": "r²SCAN+rVV10", "starting_structure": "a calculated one from the Open Quantum Materials Database"}, "ground_state": {"method": "r²SCAN+rVV10", "program": "our DFT code", "energy_above_hull_meV_per_atom": 259, "magnetic_order": "none"}, "notes_on_the_results": {"notes": ["The remaining notes are on the crystal's structure and ground state.", "The crystal's relaxation began in space group P4_1 with 36 atoms in the primitive cell, and ended within 0.03 Å of the higher symmetry of space group P4_12_12."]}, "run_times": {"this_property": ["Our DFT code, r²SCAN+rVV10 single point with Bader charges (36 atoms, 100 k-points): 16 s on 16 vCPUs (AMD EPYC)."]}}